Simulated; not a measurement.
{"formula": "GaCrGeO6", "space_group": "P4_2nm", "property": "Bader charges", "method": {"name": "r²SCAN+U (U = 1 eV on Cr), with Bader's analysis of the density", "program": "our DFT code", "known_error": "In our tests on over 100 crystals, our DFT code's and VASP's mean charges of an element differed by 0.01 e in the median, and by about 0.3 e at most, in perchlorates, where our DFT code's match a calculation with all the electrons."}, "notes": ["A Bader charge is not an oxidation state: in a salt it's usually smaller, and in an alloy it also counts how the atoms share the space.", "Our own script averages the atoms' charges, and gives any maximum of the density on a bond between two like atoms of a non-metal or metalloid to those atoms.", "Electrons between the atoms, as in an electride, count as an atom's unless the density has a maximum there.", "The remaining notes are on the crystal's structure and ground state.", "r²SCAN+U can choose the wrong magnetic order, or give one to a crystal that really has none."], "caution": "The crystal's structure or ground state is in some doubt; see the notes after the results.", "structure": {"cell": {"a": 4.425, "c": 8.733}, "sites": [["Ga", "2a", 0, 0, 0], ["Cr", "2a", 0, 0, 0.3337], ["Ge", "2a", 0, 0, 0.667], ["O", "4c", 0.1889, 0.1889, 0.4978], ["O", "4c", 0.1996, 0.1996, 0.1717], ["O", "4c", 0.2031, 0.2031, 0.8274]], "relaxed_in": "r²SCAN+U (U = 1 eV on Cr)", "starting_structure": "a calculated one from the Alexandria database"}, "values": {"mean_charges_e": {"Ga": 2.05, "Cr": 2.23, "Ge": 2.57, "O": -1.14}, "mean_basin_volumes_Å3": {"Ga": 6.7, "Cr": 6.3, "Ge": 6.0, "O": 11.1}}, "ground_state": {"method": "r²SCAN+U", "program": "our DFT code", "energy_above_hull_meV_per_atom": 91, "magnetic_order": "ferromagnetic", "kind_of_order_is_decided_in_this_method": false}, "notes_on_the_results": {"notes": ["The remaining notes are on the crystal's structure and ground state.", "The magnetic order is undecided, since the lowest states are too close to rank with confidence.", "The crystal comes out as a metal with its U, which suits insulators: a U favours moments, and an order of charges or orbitals that would open a gap can be missed."]}, "run_times": {"this_property": ["Our DFT code, r²SCAN+U single point with Bader charges (18 atoms, 512 k-points, spin-polarised): 43 s on 16 vCPUs (AMD EPYC)."]}}